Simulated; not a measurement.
{"formula": "Zn3BeO4", "space_group": "Pmn2_1", "property": "point defect", "of": {"defect": "Cl on O's site", "site": ["O", "4b", 0.2231, 0.6817, 0.6047]}, "method": {"name": "HSE06 supercell at one k-point, with the atoms held where r²SCAN left them after a search in PBEsol, and corrected for its size", "program": "VASP 6.6.1, with our DFT code for the band gap and the permittivities, and pydefect 0.10.1 for the correction"}, "notes": ["Charges from +1 to −1 were calculated, in a supercell of 64 atoms whose images lie 9.6 Å apart. There, at one mean-value k-point, away from Γ, VASP relaxed twelve defect structures with PBEsol, and then, with r²SCAN, the best at each charge that the defect held. A relaxation stops, often at its first step in the second functional, once it is predicted to gain under 4 meV more in the first or 8 meV in the second, and that gain is counted. One that runs out of steps may have up to 50 meV left. The size correction (after Kumagai and Oba) uses a static permittivity of 8.3 to 9.0 by axis. Of three sites it is on the one that is lowest at a charge of +1, by 0.17 and 0.37 eV in PBEsol. Its other charges were started only there, and on another site its levels may differ.", "Only the nearest neighbours are listed, so longer bonds may be left out.", "The remaining notes are on the crystal's structure and ground state.", "The gap of an oxide of Zn, Cd, In or tetravalent Sn in r²SCAN is often half the real one."], "caution": "Some of these results are doubtful; see the notes after them.", "structure": {"cell": {"a": 6.163, "b": 5.35, "c": 5.011}, "sites": [["Zn", "2a", 0, 0.1536, 0], ["Zn", "4b", 0.2476, 0.3283, 0.4979], ["Be", "2a", 0, 0.8273, 0.4966], ["O", "2a", 0, 0.1199, 0.6066], ["O", "2a", 0, 0.8229, 0.1689], ["O", "4b", 0.2231, 0.6817, 0.6047]], "relaxed_in": "r²SCAN", "starting_structure": "a calculated one from the Alexandria database"}, "values": {"host_band_gap_eV": 3.48, "stable_charges": [1, 0], "transition_levels": [{"charges": "+1/0", "above_valence_band_eV": 3.43, "below_conduction_band_eV": 0.06, "kind": "shallow donor"}]}, "ground_state": {"method": "r²SCAN", "program": "our DFT code", "energy_above_hull_meV_per_atom": 23, "magnetic_order": "none"}, "notes_on_the_results": {"notes": ["VASP then ran HSE06 on two of the defect's structures and on the perfect cell, with the atoms held. Those are the states that were stable in r²SCAN or might become so, and the hybrid hasn't tested any other charge. The valence-band top is the perfect cell's highest level, moved by r²SCAN's step from its k-point to the true top, and the gap of 3.5 eV is HSE06's by our DFT code.", "As the Fermi level rises through the gap, the defect's charge goes from +1 to 0. (+1/0) is shallow: no deeper state of its electron was found, and a hydrogen-like model with a calculated band mass of 0.3 free-electron masses binds it by roughly 0.055 eV. No negative state was found to be stable in the gap.", "Counting from the valence-band top, the study from r²SCAN's energies, in the same gap, has (+1/0) shallow, about 0.055 eV from the conduction-band bottom by a hydrogen-like model.", "At a charge of +1, it has 1 Be at 2.17 Å and 3 Zn at 2.34 Å, where O had 1 Be at 1.67 Å and 3 Zn at 1.98 Å.", "In HSE06 some of the charge is in a band at a charge of 0, so that state is left out.", "At a charge of −1 the extra electrons spread widely from each of the search's usual starting structures that settled in PBEsol, whose conduction band lies too low. So four distorted starting structures were relaxed again at a k-point where that band lies 0.91 eV higher. None gave a settled structure with those electrons localised in the gap. A DX centre isn't ruled out.", "These further numbers aren't settled. A state at a charge of 0 isn't counted, since some of the charge is in a band. If it is counted, then by HSE06's own states, at +1 and 0, (+1/0) lies 0.63 eV inside the conduction band. The energy of so spread an electron depends on the cell. At its one k-point, the perfect crystal's lowest empty level lies 1.02 eV above the conduction-band bottom, and the electron gains up to 0.20 eV by exchange with itself.", "A shallow level's depth isn't the hybrid's own, since the model takes its mass and permittivity from the study in r²SCAN. HSE06 often makes so wide a gap too narrow, by a few tenths of an eV or, in the widest, by over 2 eV, so levels may lie further from one edge or both than is given, and one just inside the true gap may be missed.", "The remaining notes are on the crystal's structure and ground state.", "Learned potentials relaxed some other structures of this formula and put them higher, and DFT didn't calculate them, so one may still be lower."], "on_the_method": {"known_error": "Twenty donors' levels were 0.13 eV from measured ones on average, but the eight deeper than 0.1 eV were 0.3 off and the worst 1.2."}}, "run_times": {"this_property": ["Our DFT code, r²SCAN single point (16 atoms, 72 k-points): 12 s on 4 vCPUs (AMD EPYC).", "Our DFT code, HSE06 single point (16 atoms, 64 k-points): 37 s on 16 vCPUs (AMD EPYC).", "Our DFT code, r²SCAN single point with band energies (16 atoms, 108 k-points, bands at 4 k-points): 17 s on 4 vCPUs (AMD EPYC).", "Our DFT code, r²SCAN DFPT Γ-point phonons, permittivity and Born charges with their ground state (16 atoms, 96 k-points, further k-points of its own for the field's response): 62 s on 16 vCPUs (AMD EPYC).", "pydefect, finite-size charge corrections, 12 runs: 2 to 3 s each on 4 vCPUs (AMD EPYC), summing to 31 s.", "Its runs, timed or not, include those on the perfect crystal, and the semilocal search for the defect's structures."]}}